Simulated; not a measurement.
{"formula": "CaCu2Zn4", "space_group": "I4/mmm", "property": "electric field gradients and quadrupole couplings", "method": {"name": "r²SCAN", "program": "dft", "known_error": "In our tests on 74 crystals, 83 quadrupole couplings of various elements lay typically 10% from the measured ones, and within 25% four times in five, though small ones can be far off."}, "notes": ["The gradients are for atoms at rest. Vzz is the tensor's principal value of largest size. A coupling is the size of eQVzz/h, for the isotope's tabulated quadrupole moment Q (Stone, IAEA, INDC(NDS)-0833, 2021)."], "caution": "Some of these results are doubtful; see the notes after them.", "values": {"sites": {"Ca": {"Vzz_1e21_V_per_m2": -0.57, "asymmetry": 0.0, "isotope": "43Ca", "quadrupole_coupling_size_MHz": 0.564, "highest_NQR_line_MHz": 0.121}, "Cu": {"Vzz_1e21_V_per_m2": -2.33, "asymmetry": 0.0, "Vzz_axis": "along c (towards a neighbouring Cu)", "isotope": "63Cu", "quadrupole_coupling_size_MHz": 12.4, "highest_NQR_line_MHz": 6.19}, "Zn": {"Vzz_1e21_V_per_m2": 2.34, "asymmetry": 0.8, "isotope": "67Zn", "quadrupole_coupling_size_MHz": 6.9, "highest_NQR_line_MHz": 1.89}}}, "structure": {"cell": {"a": 6.52, "c": 5.004}, "sites": [["Ca", "2a", 0, 0, 0], ["Cu", "4d", 0, 0.5, 0.25], ["Zn", "8h", 0.308, 0.308, 0]], "relaxed_in": "r²SCAN", "starting_structure": "a calculated one from the Alexandria database"}, "ground_state": {"method": "r²SCAN", "program": "dft", "energy_above_hull_meV_per_atom": 48, "magnetic_order": "none"}, "notes_on_the_results": {"notes": ["By Löwdin's projections, Cu's d orbitals hold 9.80 electrons, and dxy + dx²−y² − (dxz + dyz)/2 − dz² is 0.00, with z along the axis of Vzz. These counts move charge from anions to cations, so they compare only between sites with like neighbours, and to about 0.03 electron. A positive imbalance makes Vzz more positive, but uneven p orbitals, which aren't counted, often outweigh it.", "At Ca and Zn, a coarser mesh of k-points may change the gradient by up to a quarter, or by 0.04 × 10²¹ V/m² where it is small.", "Where the asymmetry is near 1, Vzz's sign and axis say little."]}, "run_times": {"this_property": ["r²SCAN single point with electric field gradients (7 atoms, 16×16×16 k-mesh): 14 s on 16 vCPUs (AMD EPYC).", "r²SCAN single point with electric field gradients (7 atoms, 13×13×13 k-mesh): 28 s on 4 vCPUs (AMD EPYC).", "r²SCAN single point (7 atoms, 864 k-points): 20 s on 4 vCPUs (AMD EPYC).", "Together these used 6.9 vCPU-minutes."]}}